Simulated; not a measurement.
{"formula": "SiO2", "space_group": "P-1", "property": "relaxed structure and formation energy", "method": {"name": "r²SCAN", "program": "dft", "known_error": "On oxides and halides in our tests, it missed measured formation enthalpies by 0.07 eV per atom and volumes by 1% on average. Its competing phases and elements may have used any of our builds. Put on one zero, their energies agreed within 0.13 meV per atom in nine of ten, but about one magnetic run in fifty ended in another state."}, "notes": ["A learned potential took the relaxation's first steps, and DFT finished it. No distortion of lower symmetry was looked for, except any that an order of spins or orbitals brings, so the crystal may be unstable against one.", "The hull is built from a list of measured and predicted phases of these elements, in the same method. Most of those were relaxed by a learned potential and then loosely by DFT, which in a few left the potential's cell as it was.", "A label such as Si1 counts that element's sites, in the structure's order.", "The formation energy is relative to diamond Si and O₂ molecules.", "The gap in r²SCAN is typically 20 to 30% too narrow, by our tests."], "values": {"formation_energy_eV_per_atom": -3.002, "energy_above_hull_meV_per_atom": 19, "cohesive_energy_eV_per_atom": 6.45, "band_gap_eV": 6.58, "gap_is_direct": false, "least_direct_gap_eV": 6.61, "density_g_per_cm3": 1.71, "volume_Å3_per_atom": 19.4, "magnetic_order": "none", "dimensions_of_bonding": 3, "is_polar": false, "nearest_neighbours_Å": {"Si–O": 1.6}, "neighbours": {"Si1, Si2, Si3, Si4, Si5, Si6, Si7 and Si8": "4 O at 1.60 to 1.62 Å [SiO₄ tetrahedron]", "O1, O3, O4, O6, O7, O8, O9, O10, O12, O13, O15 and O16": "2 Si at 1.60 to 1.62 Å (142 to 166° apart)", "O2, O5 and O11": "2 Si at 1.61 to 1.62 Å (135 to 138° apart)", "O14": "2 Si at 1.60 Å (172° apart)"}, "shortest_distances_of_other_pairs_Å": {"Si–Si": 2.98}, "lowest_mixture_of_other_formulas": [{"formula": "Si6O13", "space_group": "C2/m", "share_of_atoms": 0.745, "formation_energy_eV_per_atom": -2.693, "structure_is_from": "the Materials Project"}, {"formula": "Si5O8", "space_group": "P1", "share_of_atoms": 0.255, "formation_energy_eV_per_atom": -2.453, "structure_is_from": "the Materials Project"}], "energy_above_that_mixture_meV_per_atom": -370}, "measured": ["Measured on SiO2 (phase not stated): band gap 9.0 eV (300 K).", "Measured on SiO2 (phase not stated): band gap 9.0 eV (indirect).", "Measured on SiO2 (phase not stated): cohesive energy 6.43 eV per atom (heats of formation).", "Measured on SiO2 (α-quartz, P3121): cohesive energy 6.3861 eV per atom (0 K).", "Measured on SiO2 (amorphous): cohesive energy 1851.5 kJ/mol (298 K, enthalpy of atomisation from thermochemical data).", "Measured on SiO2 (hexagonal): density 2650 kg/m³ (298 K).", "Measured on SiO2 (phase not stated): density 2.65 g/cm³ (crystalline).", "Measured on SiO2 (amorphous, fused quartz glass): density 2.2 g/cm³ (293 K).", "Measured on SiO2 (alpha quartz, P3121): formation enthalpy -910.7 kJ/mol (single crystal, 298.15 K).", "Measured on SiO2 (crII): formation enthalpy -910.7 kJ/mol, or -3.1463 eV/atom (298.15 K).", "Measured on SiO2 (phase not stated): formation enthalpy -911 kJ/mol.", "Measured on SiO2 (P42/mnm): optical gap 8.75 eV (single crystal, 290 K, optical absorption threshold).", "Measured on SiO2 (P3121): volume 12.58 Å³/atom (diffraction).", "Measured on SiO2 (P3221): volume 12.55 Å³/atom (diffraction).", "Measured on SiO2 (P3221): volume 12.56 Å³/atom (298 K, diffraction)."], "structure": {"cell": {"a": 7.376, "b": 11.418, "c": 11.572, "alpha": 104.87, "beta": 94.34, "gamma": 96.11}, "sites": [["Si", "2i", 0.0429, 0.2385, 0.0688], ["Si", "2i", 0.0793, 0.5355, 0.7413], ["Si", "2i", 0.2206, 0.4109, 0.9296], ["Si", "2i", 0.3007, 0.5585, 0.377], ["Si", "2i", 0.3331, 0.8654, 0.0569], ["Si", "2i", 0.3776, 0.6364, 0.1415], ["Si", "2i", 0.4065, 0.1435, 0.1447], ["Si", "2i", 0.4338, 0.6403, 0.6412], ["O", "2i", 0.0202, 0.6582, 0.8247], ["O", "2i", 0.0807, 0.5253, 0.367], ["O", "2i", 0.1051, 0.4373, 0.8176], ["O", "2i", 0.1145, 0.297, 0.9651], ["O", "2i", 0.1317, 0.8631, 0.9896], ["O", "2i", 0.2016, 0.1761, 0.1239], ["O", "2i", 0.2419, 0.5303, 0.0435], ["O", "2i", 0.2685, 0.5681, 0.6892], ["O", "2i", 0.3265, 0.7689, 0.1369], ["O", "2i", 0.3573, 0.624, 0.275], ["O", "2i", 0.3717, 0.6497, 0.5076], ["O", "2i", 0.3911, 0.4332, 0.3598], ["O", "2i", 0.3989, 0.0012, 0.142], ["O", "2i", 0.4167, 0.3772, 0.8908], ["O", "2i", 0.4772, 0.8272, 0.9597], ["O", "2i", 0.4922, 0.7766, 0.7267]], "relaxed_in": "r²SCAN", "before_relaxation": {"source": "a calculated one from the Materials Project", "space_group": "P-1", "cell": {"a": 7.379, "b": 11.399, "c": 11.566, "alpha": 104.67, "beta": 94.35, "gamma": 96.22}, "sites": [["Si", "2i", 0.0409, 0.2366, 0.0706], ["Si", "2i", 0.0799, 0.538, 0.7424], ["Si", "2i", 0.22, 0.4101, 0.9293], ["Si", "2i", 0.2978, 0.5582, 0.3784], ["Si", "2i", 0.3337, 0.8655, 0.0575], ["Si", "2i", 0.3847, 0.6385, 0.145], ["Si", "2i", 0.4073, 0.1432, 0.1444], ["Si", "2i", 0.4347, 0.6394, 0.6421], ["O", "2i", 0.023, 0.6642, 0.82], ["O", "2i", 0.0777, 0.5241, 0.367], ["O", "2i", 0.0966, 0.4437, 0.8246], ["O", "2i", 0.1096, 0.3004, 0.9694], ["O", "2i", 0.1328, 0.8651, 0.9904], ["O", "2i", 0.2015, 0.1736, 0.1224], ["O", "2i", 0.2633, 0.5284, 0.0435], ["O", "2i", 0.2732, 0.5654, 0.6925], ["O", "2i", 0.3251, 0.7683, 0.1371], ["O", "2i", 0.355, 0.6246, 0.277], ["O", "2i", 0.367, 0.6489, 0.5093], ["O", "2i", 0.3892, 0.4333, 0.3616], ["O", "2i", 0.4022, 0.001, 0.1423], ["O", "2i", 0.4038, 0.3657, 0.8775], ["O", "2i", 0.4767, 0.8264, 0.9599], ["O", "2i", 0.4931, 0.7758, 0.7272]]}}, "notes_on_the_results": {"notes": ["Through its 4 O, each Si shares corners with 4 Si (Si–O–Si 135 to 172°).", "The crystal lies 19 meV per atom above another structure of this formula, a measured one (COD 9005017) in space group P3_221. That structure has a formation energy of −3.021 eV per atom and 12.6 Å³ per atom, and is listed with 9 atoms in its primitive cell. On its own mesh of k-points, that structure's gap is 6.6 eV in r²SCAN.", "No moments survive from a start with parallel spins.", "The band gap is indirect, from the zone-boundary point k = (0, 0, 0.5) to Γ. At their nearest, the two edges' k-points lie 0.28 Å⁻¹ apart. The least direct gap lies at Γ. Here k is in the reciprocal axes of the conventional cell."]}, "run_times": {"relaxation_and_ground_state": ["The learned potential PET-MAD, first guess at the structure, which DFT may not use (48 atoms): 36 s on 4 vCPUs (AMD EPYC).", "r²SCAN single point, 2 runs (48 atoms): 18 s (12 k-points, spin-polarised) and 25 s (48 k-points) on 16 vCPUs (AMD EPYC).", "r²SCAN relaxation (48 atoms, 12 k-points, 9 steps): 26 s on 16 vCPUs (AMD EPYC).", "r²SCAN single point with band energies, 2 runs (48 atoms, 12 k-points): 26 s (bands at 29 k-points) and 49 s (bands at 82 k-points) on 16 vCPUs (AMD EPYC).", "Together these used 41 vCPU-minutes."]}}